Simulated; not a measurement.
{"material": "amorphous Ta₄₉Ti₃₄B₁₇", "nominal_atomic_percent": {"B": 17.0, "Ta": 49.0, "Ti": 34.0}, "how_its_cells_were_made": "The learned potential PET-MAD-S 1.6 cooled 6 melts of about 100 atoms (starting temperature 4500 K) at 120 K/ps, with its pressure corrected to DFT's, to 45% of their starting temperature, and then to 300 K in a few ps. VASP, in r²SCAN at one k-point, without spin, then relaxed each glass's atoms and volume at 0 K. So fast a quench leaves more disorder than a real glass has, and the composition may really crystallise or unmix.", "cell": "Number 2 of 6. One cell's values scatter about the glass's.", "atoms_in_the_cell": {"B": 17, "Ta": 49, "Ti": 34}, "structure": {"method": "A learned potential's quench, relaxed in r²SCAN by VASP.", "cubic_cell_side_angstrom": 11.686, "positions_angstrom": {"B": [[4.94, 4.84, 3.58], [2.52, 6.83, 4.81], [8.28, 11.15, 5.07], [9.64, 11.26, 8.73], [11.21, 8.68, 7.67], [6.86, 3.15, 9.38], [8.34, 10.74, 9.78], [5.05, 8.47, 8.2], [5.93, 10.81, 2.61], [6.19, 9.14, 11.59], [8.84, 0.78, 0.74], [11.66, 9.14, 4.14], [8.54, 9.52, 5.69], [1.93, 3.43, 5.22], [0.94, 8.07, 8.42], [9.13, 10.74, 1.38], [5.49, 2.97, 6.22]], "Ta": [[0.8, 2.11, 9.83], [0.33, 10.71, 8.61], [9.57, 9.93, 3.66], [2.19, 8.89, 0.21], [6.84, 4.56, 5.12], [7.19, 5.18, 2.44], [5.56, 1.49, 8.16], [7.85, 11.4, 7.34], [4.6, 9.29, 1.67], [1.96, 6.52, 10.09], [4.15, 10.96, 11.03], [10.08, 2.51, 11.5], [10.33, 1.62, 8.13], [10.58, 10.55, 6.36], [2.23, 8.71, 3.25], [11.51, 4.71, 10.36], [7.71, 7.46, 4.43], [11.47, 9.64, 1.62], [3.42, 6.58, 1.12], [0.94, 3.86, 7.55], [5.78, 6.8, 6.36], [10.16, 7.78, 5.67], [4.71, 3.97, 1.39], [8.55, 8.89, 11.33], [3.84, 4.8, 5.7], [6.99, 11.24, 0.26], [11.44, 8.48, 10.38], [10.25, 11.25, 10.98], [8.09, 1.35, 9.93], [10.14, 3.85, 6.28], [2.86, 9.24, 8.77], [4.92, 4.96, 10.6], [7.77, 0.31, 2.92], [8.32, 6.02, 7.08], [11.65, 3.18, 3.89], [4.9, 7.02, 3.52], [0.71, 11.33, 4.03], [0.14, 6.9, 3.39], [8.68, 2.97, 3.63], [3.79, 8.46, 5.94], [9.59, 5.42, 4.07], [5.38, 2.7, 3.71], [11.04, 6.39, 8.02], [4.86, 10.75, 7.03], [4.53, 7.97, 10.61], [6.41, 9.8, 4.7], [7.84, 2.66, 7.08], [6.4, 0.96, 5.39], [4.77, 0.89, 1.66]], "Ti": [[9.46, 7.23, 1.82], [7.1, 8.74, 7.22], [2.28, 10.9, 6.35], [2.93, 0.6, 8.73], [10.29, 4.55, 1.54], [3.01, 1.95, 11.35], [2.47, 4.92, 3.29], [7.24, 2.42, 1.22], [5.92, 4.47, 7.94], [6.2, 10.24, 9.41], [0.84, 1.94, 1.17], [5.47, 2.01, 10.84], [0.71, 5.49, 5.48], [0.44, 6.77, 0.75], [2.59, 1.94, 3.43], [2.15, 6.46, 7.31], [1.86, 4.33, 0.5], [3.49, 1.87, 6.2], [3.98, 11.16, 4.07], [1.1, 8.49, 6.05], [10.5, 0.83, 2.27], [7.38, 9.06, 2.09], [9.76, 1.17, 5.14], [9.4, 6.44, 10.51], [2.32, 11.19, 1.8], [7.68, 4.35, 11.26], [6.84, 6.96, 9.35], [6.42, 6.89, 0.55], [1.35, 11.36, 10.98], [4.15, 6.32, 8.46], [9.08, 4.1, 9.0], [9.26, 8.97, 8.68], [0.69, 1.38, 6.26], [3.15, 3.61, 8.98]]}}, "density": {"method": "The volume that VASP's r²SCAN gave after the learned potential's quench.", "known_error": "Against 31 measured amorphous metals it was 3% high on average, and its root-mean-square error in a change was 9%.", "g_per_cm3": 11.1}, "resistivity": {"method": "Calculated by the Kubo–Greenwood formula, in r²SCAN without spin, by our plane-wave PAW DFT code, at 500 eV on a shifted 3×3×3 mesh. The formula's delta function is broadened to a half-width of 0.1 eV at 1/e of its height. The conductivity is averaged over the axes. The structure is VASP's relaxed one, with no thermal motion, so the temperature enters only by the Fermi function. Spin–orbit coupling, localisation beyond the cell, and a real sample's impurities, voids and surfaces are left out.", "known_error": "It narrowly missed our bar on 93 measured amorphous metals with under 40% of Mn, Fe and Co. It was about 10% low on average, and the root-mean-square error of the logarithm was 26% (32% among films), against 53% for one constant. By a split made afterwards, the 71 that are based on transition metals give 21% against 28%, with 83% of clearly different pairs in the right order, where our bar is 85%. All ten that measure over 300 µΩ cm came out at 0.4 to 0.7 of that. Only one of the 93 held nitrogen, and none was a boride or phosphide of an early transition metal.", "cautions": ["Some of these results are doubtful; see the notes after them."], "at_300_k_microohm_cm": 180.0, "at_other_broadenings_microohm_cm": {"0.05 eV": 195.0, "0.2 eV": 173.0, "0.4 eV": 164.0}, "notes_on_the_results": {"cautions": ["In this cell, the program found no broadening at which the conductivity is level at 300 K.", "Among the checked alloys that were calculated at 100 to 200 µΩ cm, one constant did as well as this method (22%), so a small difference from another such alloy may not be real."]}}, "density_of_states": {"method": "Our sums over the same levels, in r²SCAN without spin, by our plane-wave PAW DFT code, each broadened by exp(−x²/s²) with s = 0.15 eV, and counting both spins.", "known_error": "It wasn't checked against measurements. A measured Sommerfeld coefficient is larger than the bare one, by the electrons' coupling to vibrations and spins.", "at_the_fermi_level_per_ev_and_atom": 0.79}, "run_times": ["r²SCAN ground state and Kubo–Greenwood sums in our DFT code (100 atoms): 259 s on 16 vCPUs (AMD EPYC)."]}